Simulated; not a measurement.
{"formula": "BaNb2O6", "space_group": "Pbam", "property": "infrared spectrum", "method": {"name": "r²SCAN, from the harmonic vibrations at Γ and the Born charges", "program": "dft", "known_error": "In our tests of r²SCAN on 200 measured infrared and Raman lines of 41 crystals, half of the frequencies were within 1.6% and nine in ten within 7%, soft ones worst, but no intensity was compared with a measurement."}, "notes": ["By symmetry, the optical modes are 8Ag + 8B1g + 4B2g + 4B3g, seen in Raman spectra alone; 4B1u + 9B2u + 9B3u, seen in infrared spectra alone; and 5Au, seen in neither.", "The lines are at their harmonic, transverse frequencies. Stability away from Γ wasn't calculated. Only some are described one by one, mostly the strongest. Intensities are areas, averaged over directions and for a mole of the formula as it's written. A relative one has the largest as 100, and is null where symmetry forbids the line. Brackets give the direction of the field that is absorbed. Only the main shares of the kinetic energy are given. A line with no motion named may still stretch bonds.", "The remaining notes are on the crystal's structure and ground state.", "A measured crystal that otherwise matches it is reported with a distortion to a lower symmetry, which the calculated one lacks.", "In a wide-gap oxide of Ti, V, Nb, Ta, Mo or W, the gap in r²SCAN is typically 0 to 15% below the measured edge of absorption, by our tests."], "values": {"infrared_active_lines": 22, "strongest_line_cm-1": 138, "its_intensity_km_per_mol": 3207, "total_intensity_km_per_mol": 15889, "highest_polar_longitudinal_frequency_cm-1": 845, "lines": [{"frequency_cm-1": 21, "symmetry": "B3g", "relative_intensity": null, "raman_active": true, "kinetic_energy": "Nb 100%"}, {"frequency_cm-1": 83, "symmetry": "B1u (∥ c)", "relative_intensity": 79, "raman_active": false, "kinetic_energy": "Nb 55%, Ba 29%, O 15%"}, {"frequency_cm-1": 138, "symmetry": "B1u (∥ c)", "relative_intensity": 100, "raman_active": false, "kinetic_energy": "O 63%, Ba 37%"}, {"frequency_cm-1": 186, "symmetry": "B2u (∥ b)", "relative_intensity": 18, "raman_active": false, "kinetic_energy": "O 85%"}, {"frequency_cm-1": 418, "symmetry": "B3u (∥ a)", "relative_intensity": 29, "raman_active": false, "kinetic_energy": "O 74%, Nb 25%", "motion": "stretches Nb–O"}, {"frequency_cm-1": 513, "symmetry": "B1u (∥ c)", "relative_intensity": 71, "raman_active": false, "kinetic_energy": "O 100%", "motion": "stretches Nb–O"}, {"frequency_cm-1": 535, "symmetry": "B2u (∥ b)", "relative_intensity": 76, "raman_active": false, "kinetic_energy": "O 91%", "motion": "stretches Nb–O"}, {"frequency_cm-1": 635, "symmetry": "B3u (∥ a)", "relative_intensity": 31, "raman_active": false, "kinetic_energy": "O 92%", "motion": "stretches Nb–O"}, {"frequency_cm-1": 762, "symmetry": "B3u (∥ a)", "relative_intensity": 15, "raman_active": false, "kinetic_energy": "O 89%", "motion": "stretches Nb–O"}, {"frequency_cm-1": 837, "symmetry": "B1g", "relative_intensity": null, "raman_active": true, "kinetic_energy": "O 89%", "motion": "stretches Nb–O"}], "all_absorbing_lines_cm-1": [68, 78, 83, 84, 123, 126, 138, 162, 186, 298, 303, 307, 320, 340, 392, 418, 425, 513, 535, 635, 762, 827], "their_relative_intensities": [0, 9, 79, 0, 0, 8, 100, 14, 18, 11, 3, 11, 2, 3, 2, 29, 9, 71, 76, 31, 15, 3]}, "structure": {"cell": {"a": 6.13, "b": 10.47, "c": 3.897}, "sites": [["Ba", "2a", 0, 0, 0], ["Nb", "4h", 0.0447, 0.3483, 0.5], ["O", "4g", 0.0925, 0.3483, 0], ["O", "4h", 0.1136, 0.8048, 0.5], ["O", "4h", 0.1955, 0.5397, 0.5]], "relaxed_in": "r²SCAN", "starting_structure": "a measured one from the Crystallography Open Database"}, "ground_state": {"method": "r²SCAN", "program": "dft", "energy_above_hull_meV_per_atom": 0, "magnetic_order": "none"}, "notes_on_the_results": {"notes": ["The Born charges, as means over directions and each element's atoms, are 3.01 for Ba, 6.92 for Nb and −2.81 for O.", "The remaining notes are on the crystal's structure and ground state.", "The crystal's relaxation began in space group P2_1/c with 18 atoms in the primitive cell, and ended within 0.03 Å of the higher symmetry of space group Pbam."]}, "run_times": {"this_property": ["r²SCAN DFPT Γ-point phonons, permittivity and Born charges with their ground state (18 atoms, 36 k-points, 360-point k-mesh for the field's response in a reduced basis): 5.0 min on 16 vCPUs (AMD EPYC)."]}}